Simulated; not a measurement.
{"formula": "RuPS", "space_group": "P2_1", "property": "elastic stiffness", "method": {"name": "r²SCAN, from the stresses under strains of about 1% with the atoms relaxed, at 0 K", "program": "dft", "known_error": "In our tests of r²SCAN on semiconductors and insulators without moments, the bulk modulus was typically 6% from the measured one (167 crystals), and the shear modulus 4%, mostly too high (57)."}, "notes": ["The constants are the independent ones, in Voigt's notation, with x along a and y in the plane of a and b.", "The first three moduli are a polycrystal's, as Hill's means of Reuss's and Voigt's bounds, and they give the sound speeds and the Debye temperature. The hydrostatic bulk modulus is a single crystal's, in the limit of zero pressure. The minimum conductivity is Cahill's estimate of what vibrations alone would carry in the same solid fully disordered, at high temperature, and isn't the crystal's.", "An elastically stable crystal can still have unstable vibrations.", "The remaining notes are on the crystal's structure and ground state.", "The gap in r²SCAN is typically 20 to 30% too narrow, by our tests."], "structure": {"cell": {"a": 5.777, "b": 5.774, "c": 5.849, "beta": 111.7}, "sites": [["Ru", "2a", 0.2252, 0, 0.458], ["Ru", "2a", 0.2243, 0.4962, 0.9607], ["P", "2a", 0.1615, 0.1296, 0.0676], ["P", "2a", 0.3427, 0.6228, 0.3833], ["S", "2a", 0.1641, 0.3815, 0.5631], ["S", "2a", 0.3411, 0.8891, 0.8862]], "relaxed_in": "r²SCAN", "starting_structure": "a calculated one from the Alexandria database"}, "values": {"bulk_modulus_GPa": 180, "shear_modulus_GPa": 125, "young_modulus_GPa": 304, "poisson_ratio": 0.22, "elastically_stable": true, "elastic_constants_GPa": {"C11": 359, "C12": 72.2, "C13": 87.9, "C22": 433, "C23": 72.2, "C33": 368, "C44": 108, "C55": 108, "C66": 121, "C15": 13.4, "C25": -15.2, "C35": -33.3, "C46": -25.3}, "density_g_per_cm3": 6.01, "hydrostatic_bulk_modulus_GPa": 179, "bulk_modulus_bounds_GPa": [179, 181], "shear_modulus_bounds_GPa": [120, 129], "universal_anisotropy_index": 0.38, "bulk_over_shear_modulus": 1.44, "young_moduli_along_x_y_z_GPa": [326, 409, 329], "linear_compressibilities_along_x_y_z_per_TPa": [1.94, 1.68, 1.98], "longitudinal_sound_speed_km_per_s": 7.59, "transverse_sound_speed_km_per_s": 4.55, "mean_sound_speed_km_per_s": 5.04, "debye_temperature_K": 607, "minimum_lattice_thermal_conductivity_W_per_m_K": 1.5}, "measured": ["Measured on RuPS (arsenopyrite type, P21/c): density 6.04 g/cm³ (298 K, X-ray density)."], "ground_state": {"method": "r²SCAN", "program": "dft", "energy_above_hull_meV_per_atom": 47, "magnetic_order": "none"}, "notes_on_the_results": {"notes": ["The remaining notes are on the crystal's structure and ground state.", "The crystal lies 47 meV per atom above another structure of this formula, one from our own calculations in space group P2_1/c."]}, "run_times": {"this_property": ["r²SCAN relaxation in a fixed cell for the elastic constants, 8 runs (12 atoms, 5×5×5 k-mesh): from 13 s to 22 s (both of those: 5 steps) on 16 vCPUs (AMD EPYC), summing to 2.4 min."]}}